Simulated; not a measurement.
{"formula": "CuSe2Cl", "space_group": "P2_1/c", "property": "Seebeck coefficient against doping and temperature", "of": {"carriers": "holes"}, "method": {"name": "Boltzmann equation at a constant relaxation time, on r²SCAN's bands with spin–orbit coupling and without rVV10", "program": "The DFT code and BoltzTraP2 26.3.1", "known_error": "In our tests on 18 doped crystals with gaps under 1 eV in r²SCAN, it missed 76 measured coefficients by 24 μV/K in the median, and nine in ten by under 100. Our checks add no k-points between the lines that a note describes, so a value can occasionally be off by several times what they show, above all where many bands cross near an edge, as in a supercell."}, "notes": ["Each mass is that of one parabolic band with as many holes and the same conductivity or Seebeck coefficient. Those are of the holes alone, and count the undoped crystal's own among them.", "The values without an axis are for grains of all orientations side by side. In so low a symmetry the axes are the conductivity's principal ones, which are found anew at each doping and temperature.", "While one sign of carrier conducts, the coefficient depends on how the relaxation time changes with energy, and not on its length. The second set of values has scattering in proportion to the density of states, which in doped crystals missed measurements by more, nearly always falling short, and sometimes had the wrong sign.", "Doping only moves the Fermi level in the static crystal's bands, which is crude at 10²¹ per cm³. Phonon drag and polarons are left out, and whether the crystal can be so doped or so heated isn't calculated.", "The remaining notes are on the crystal's structure and ground state.", "r²SCAN+rVV10 puts Cu's and Ag's filled d levels too high, so such a compound's gap is typically 0.6 to 1.1 eV too narrow, and can close."], "caution": "Some of these results are doubtful; see the notes after them.", "values": {"net_doping_per_cm3": [1e+18, 1e+19, 1e+20, 1e+21], "seebeck_coefficient_microvolt_per_K": {"300 K": [633, 435, 241, 91], "600 K": [545, 532, 338, 157], "900 K": [-158, 177, 384, 202]}, "seebeck_coefficient_with_scattering_by_density_of_states_microvolt_per_K": {"300 K": [592, 394, 197, 5], "600 K": [90, 457, 270, 78], "900 K": [-351, -213, 285, 130]}, "seebeck_coefficient_by_axis_microvolt_per_K": {"best conducting": {"300 K": [630, 432, 238, 86], "600 K": [660, 530, 334, 153], "900 K": [-215, 114, 386, 199]}, "second": {"300 K": [635, 437, 242, 88], "600 K": [512, 528, 334, 150], "900 K": [-162, 418, 375, 195]}, "third": {"300 K": [658, 461, 277, 168], "600 K": [null, 590, 409, 222], "900 K": [null, -226, 407, 256]}}, "conductivity_over_relaxation_time_1e18_per_ohm_m_s": {"300 K": [0.016, 0.16, 1.6, 12], "600 K": [0.013, 0.11, 1.0, 8.4], "900 K": [0.14, 0.14, 0.71, 6.2]}, "conductivity_over_relaxation_time_by_axis_1e18_per_ohm_m_s": {"best conducting": {"300 K": [0.027, 0.27, 2.6, 19], "600 K": [0.019, 0.17, 1.6, 13], "900 K": [0.19, 0.17, 1.1, 9.6]}, "second": {"300 K": [0.02, 0.2, 2.0, 15], "600 K": [0.016, 0.13, 1.3, 10], "900 K": [0.13, 0.16, 0.85, 7.3]}, "third": {"300 K": [0.0017, 0.017, 0.17, 1.9], "600 K": [0.0034, 0.018, 0.18, 1.8], "900 K": [0.096, 0.069, 0.17, 1.6]}}, "undoped_seebeck_coefficient_microvolt_per_K": {"600 K": -228, "900 K": -194}, "undoped_seebeck_coefficient_with_scattering_by_density_of_states_microvolt_per_K": {"600 K": -518, "900 K": -357}, "undoped_seebeck_coefficient_by_axis_microvolt_per_K": {"best conducting": {"600 K": -284, "900 K": -246}, "second": {"600 K": null, "900 K": -271}, "third": {"600 K": -228, "900 K": null}}, "undoped_conductivity_over_relaxation_time_1e18_per_ohm_m_s": {"600 K": 0.0088, "900 K": 0.14}, "undoped_conductivity_over_relaxation_time_by_axis_1e18_per_ohm_m_s": {"best conducting": {"600 K": 0.012, "900 K": 0.2}, "second": {"600 K": 0.0084, "900 K": 0.13}, "third": {"600 K": 0.0059, "900 K": 0.097}}, "undoped_carriers_of_each_sign_per_cm3": {"600 K": 2.6e+17, "900 K": 5.5e+18}, "fermi_level_below_the_valence_band_top_eV": {"300 K": [-0.13, -0.07, 0.0, 0.09], "600 K": [-0.32, -0.21, -0.09, 0.05], "900 K": [-0.42, -0.36, -0.2, -0.01]}, "conductivity_mass_in_electron_masses": {"300 K": [1.7, 1.7, 1.8, 2.4], "600 K": [2.7, 2.7, 2.7, 3.4], "900 K": [3.9, 4.0, 4.0, 4.6]}, "seebeck_mass_in_electron_masses": {"300 K": [3.0, 2.9, 2.9, 3.2], "600 K": [3.2, 3.2, 3.2, 3.3], "900 K": [3.3, 3.3, 3.3, 3.3]}, "highest_power_factor_over_relaxation_time_1e10_W_per_m_K2_s": {"300 K": 11, "600 K": 21, "900 K": 25}, "doping_at_that_power_factor_per_cm3": {"300 K": 4e+20, "600 K": 8e+20, "900 K": 1e+21}, "seebeck_coefficient_at_that_power_factor_microvolt_per_K": {"300 K": 146, "600 K": 176, "900 K": 202}, "gap_of_these_bands_eV": 0.69}, "structure": {"cell": {"a": 7.678, "b": 4.799, "c": 11.316, "beta": 116.76}, "sites": [["Cu", "4e", 0.1773, 0.1661, 0.2478], ["Se", "4e", 0.2948, -0.0004, 0.6494], ["Se", "4e", 0.4231, 0.6716, 0.846], ["Cl", "4e", 0.0943, 0.0828, 0.8872]], "relaxed_in": "r²SCAN+rVV10", "starting_structure": "a calculated one from the Materials Project"}, "ground_state": {"method": "r²SCAN+rVV10", "program": "dft", "energy_above_hull_meV_per_atom": 0, "magnetic_order": "none"}, "notes_on_the_results": {"notes": ["The undoped crystal's own electrons and holes change the coefficient by 10 μV/K or more up to 10¹⁸ per cm³ at 600 K and up to 10¹⁹ at 900 K, and the second set's often at heavier doping and lower temperature too. Those values, of which some even have their sign reversed, hang on the gap, and on giving electrons and holes the same relaxation time. r²SCAN usually makes a gap too narrow.", "The bands have a gap of 0.69 eV, against a gap of 0.71 eV without spin–orbit coupling.", "Within 0.3 eV of their top, the valence bands have maxima at the zone-boundary point k = (0.5, 0, 0) (one valley), at a point near k = (0, 0.27, 0.5) (2 valleys, 0.14 eV lower), at the zone-boundary point k = (0, 0.5, 0) (one valley, 0.17 eV lower), at a point near k = (0, 0.36, 0) (2 valleys, 0.21 eV lower) and further off at other points. Here k is in the reciprocal axes of the conventional cell. Valleys with a barrier of under 15 meV between them count as one. Where two bands cross, the interpolation can make the crossing look like a valley.", "The sums count the calculated bands' states within 1.2 eV of the band edges, with BoltzTraP2's limit on the Fermi function's argument (fd._FD_XMAX) set to 60. For the second set, our script finds the mean squared velocity at each energy in bins of 0.005 meV, on up to eight randomly shifted k-meshes.", "BoltzTraP2 interpolated the bands from 440 k-points that symmetry leaves distinct, and misses further points near the edges by about 2 meV. The crystal's lattice planes lie up to 10.1 Å apart, so each k-point near a band edge was put on a line of 12 across the zone, at right angles to those planes. As a check, the sums were repeated with lines of half as many, and with a Fourier series that is smoother from one line to the next, each time with other random shifts. That changes the given tables of Seebeck coefficients and conductivities by 5% or less, with a coefficient's size taken as at least 86 μV/K and at most 500. Any that it changes by over 5%, or doesn't give, is null, as is an axis's coefficient wherever its conductivity is. So is any mass or power factor that rests on one, or itself changes by over 10%, or whose best doping isn't settled.", "The undoped values hang on the gap, and the coefficient above all on the assumption that electrons and holes have the same relaxation time. At 300 K so few carriers cross the gap that they aren't given.", "The highest power factor is sought among the dopings of 10¹⁷ to 10²¹ per cm³ that give the coefficient the carriers' own sign, and leave the Fermi level within 0.5 eV of the gap. At 900 K it is still rising at one of those limits."]}, "run_times": {"this_property": ["r²SCAN single point (16 atoms, 24 k-points): 21 s on 4 vCPUs (AMD EPYC).", "r²SCAN single point (16 atoms, 96 k-points): 13 s on 16 vCPUs (AMD EPYC).", "r²SCAN single point with band energies, 3 runs (16 atoms, 72 k-points): from 10 s (bands at 21 k-points) to 20 s (bands at 120 k-points) on 16 vCPUs (AMD EPYC), summing to 41 s.", "r²SCAN+SOC single point with band energies, 3 runs (16 atoms, 48 k-points): from 22 s (bands at 33 k-points) to 2.6 min (bands at 134 k-points) on 16 vCPUs, summing to 4.4 min.", "r²SCAN+SOC single point with band energies, 2 runs (16 atoms, 48 k-points): 83 s (bands at 129 k-points) and 2.6 min (bands at 130 k-points) on 16 vCPUs (Intel Xeon).", "BoltzTraP2, band interpolation and Boltzmann transport, 3 runs (16 atoms, 17 bands): from 13 s to 16 s (both of those: 440 irreducible k-points) on 4 vCPUs (AMD EPYC), summing to 45 s.", "BoltzTraP2, band interpolation and search for valleys (16 atoms, 17 bands, 187 irreducible k-points): 2 s on 4 vCPUs (Intel Xeon).", "Together these used 2.6 vCPU-hours."]}}